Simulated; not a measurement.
{"material": "amorphous SiO₂/largely crystalline HfO₂ with an oxide layer of 75% Tc and 25% Na", "family": "dipole layers between amorphous silica and largely crystalline hafnia", "design": {"dopant": "Na", "codopant": "Tc", "share": 75}, "added_cations_1e14_per_cm2": {"Na": 1.81, "Tc": 5.44}, "method": "Learned potentials made this structure. NEP89 quenched the two films, and PET-MAD relaxed them, and then, with every mass set to 25 u, melted the middle of the stack at 5000 K, held it at 3200 K for 4.5 ps, cooled it to 1400 K in 9 ps and then to 100 K, and relaxed it. r²SCAN at 500 eV (PAW, Γ point, dipole correction) then relaxed it for up to 12 steps, towards 0.12 eV/Å. Atoms tagged 0 stayed where the potentials put them, and those tagged 2 moved as one body. The undoped stacks' and crystalline oxides' values were calculated beforehand in the DFT code, with the same PAW files. A threshold shift is the vacuum step of a blank, which is the same stack with a layer of HfO₂, less this stack's. In trials with Tc alone, no chain of bonds joined the silica to the hafnia in 8 of 11 cells. The shift of such a cell is that of two separate faces with the oxide between them, and not of a bonded gate stack.", "check_against_measurements": "This method missed its check: for six elements, differences between mean shifts were 0.32 V off, where 0.25 was allowed and predicting no change gives 0.44. That supports a large change's direction, and not its size. The other quantities are unchecked. No measured shift was compared for Na. No measured shift was compared for Tc.", "limits": "There is no silicon channel, gate metal or fixed charge, and the layer was put at the interface by hand. The potentials have no explicit long-range electrostatics. PET-MAD's energies favour large dipoles more than r²SCAN's do, so it probably exaggerates differences between layers. The slab's free faces can set its gap. The melt's height is fixed by an assumed volume for each oxide, which the added thickness mostly repeats.", "note": "This is one small glass. Its step scatters from glass to glass by 0.6 to 1.2 V, depending on the layer, so only the mean of many is a prediction. A state's shares are as the DFT code divides it among the atoms, and another division would give other shares.", "zero_of_the_shifts": "The blank only adds HfO₂ to HfO₂, which should shift nothing, yet its vacuum step lies 0.26 ± 0.05 V from that of the stack with no layer, for an unknown cause. So the zero of these shifts is unsure by about that much, and those from the blank were mostly more negative than the measured ones.", "r2SCAN": {"vacuum_step_hafnia_less_silica_eV": -0.645, "slab_gap_eV": 1.717, "highest_filled_state_shares": {"O": 0.95, "Si": 0.0, "Hf": 0.05, "Tc": 0.0, "Na": 0.0}, "lowest_empty_state_shares": {"O": 0.5, "Si": 0.0, "Hf": 0.02, "Tc": 0.48, "Na": 0.0}, "threshold_shift_V": -1.051, "largest_force_left_eV_per_angstrom": 0.111, "dopants": {"Na": {"effective_coordination_number": 4.06, "oxygen_bond_angstrom": 2.343, "share_of_its_oxygens_on_Si": 0.12, "share_of_its_oxygens_on_Hf": 0.38}, "Tc": {"effective_coordination_number": 3.92, "oxygen_bond_angstrom": 1.715, "share_of_its_oxygens_on_Si": 0.0, "share_of_its_oxygens_on_Hf": 0.42}}, "Si_O_Si_bridges": 48, "oxygens_on_one_Si": 0, "O_O_bonds": 0}, "structure_from_the_learned_potentials": {"cell_angstrom": [10.5, 10.5, 31.0], "elements": "O O O O O Si Si O O O O O O O Si O O Si O O O Si Si Si Si O O Si O O O Si O Si O O O O O O O Si O O O Si O Si O O Si Si O O Si O Si O O Si Si O O O Si O Si O O Si O Si O O O O Hf Hf O Hf Hf O O O O O O O O Hf O O Hf Hf O Hf O Hf Hf O O O Hf O Hf Hf O Hf O Hf O O O O Hf O Hf Hf O Hf O Hf O Hf O O O O O O O O O O O O O O O Hf Hf Hf O O Tc O O O O Tc O Tc O O O O Tc O O Tc Na O O O Na O O Tc O O O O O O", "tags": "000100001100000111100001011101001111100100100110101111101101001110011110211212212211111222212122211111211222112122121222111211122212112221212112111111111111111111111111111111", "positions_angstrom": [[8.595, 2.858, 5.037], [7.49, 2.323, 7.347], [4.572, 2.184, 7.632], [4.376, 6.359, 11.972], [8.938, 7.068, 8.288], [7.246, 3.088, 5.938], [4.482, 1.883, 6.042], [7.182, 4.684, 6.221], [7.812, 3.031, 11.541], [4.902, 0.037, 9.183], [0.291, 10.341, 7.702], [3.583, 8.041, 5.585], [9.866, 8.601, 5.995], [5.073, 6.066, 6.149], [10.054, 2.414, 5.639], [9.98, 4.629, 11.385], [1.878, 5.573, 11.893], [4.874, 1.654, 9.106], [3.736, 2.169, 10.143], [5.875, 2.416, 5.358], [7.478, 7.368, 6.187], [3.532, 6.531, 6.189], [8.811, 2.454, 8.269], [4.504, 7.979, 11.654], [6.568, 6.095, 6.724], [8.8, 3.751, 9.195], [2.482, 10.032, 10.213], [3.902, 2.196, 11.764], [2.935, 6.519, 7.71], [3.418, 4.995, 9.817], [10.207, 0.818, 5.301], [3.209, 9.513, 6.173], [3.697, 3.759, 12.197], [10.158, 8.82, 11.501], [0.842, 9.679, 12.231], [2.875, 1.054, 12.344], [9.011, 1.151, 9.195], [2.65, 5.409, 5.376], [6.499, 6.269, 8.345], [6.291, 2.152, 9.703], [4.184, 0.282, 5.797], [2.167, 3.931, 5.916], [0.974, 5.696, 9.425], [8.343, 9.506, 7.814], [10.048, 2.59, 7.249], [7.674, 6.806, 9.343], [5.446, 1.864, 12.174], [9.527, 10.202, 8.711], [7.81, 5.68, 10.517], [0.786, 3.398, 5.213], [3.363, 5.159, 11.438], [2.376, 10.068, 11.842], [9.987, 9.395, 10.004], [4.275, 8.162, 10.04], [0.55, 5.792, 11.006], [2.064, 4.099, 7.551], [3.682, 9.476, 9.272], [3.366, 8.883, 12.396], [1.741, 9.798, 5.577], [8.559, 4.236, 10.709], [8.673, 8.107, 7.019], [3.147, 9.31, 7.775], [0.008, 7.256, 11.366], [5.951, 8.527, 12.167], [7.298, 9.118, 11.45], [3.262, 2.797, 5.512], [2.335, 5.307, 8.622], [7.35, 8.221, 10.078], [7.244, 0.241, 11.276], [6.77, 1.795, 11.22], [8.709, 8.899, 12.242], [0.245, 10.005, 6.111], [3.86, 2.732, 25.896], [7.978, 2.377, 21.566], [10.212, 6.094, 22.352], [1.418, 2.732, 25.957], [6.314, 0.875, 21.458], [2.567, 4.481, 25.531], [9.068, 7.981, 23.942], [9.587, 1.062, 21.756], [10.479, 6.23, 24.432], [9.108, 9.736, 25.893], [9.799, 8.174, 20.155], [2.329, 6.372, 22.022], [2.642, 9.41, 21.412], [5.05, 9.946, 22.271], [1.153, 0.914, 21.186], [9.108, 2.735, 25.895], [6.666, 2.733, 25.95], [2.566, 0.981, 25.53], [6.347, 0.983, 24.132], [5.185, 6.428, 22.354], [7.813, 4.482, 25.524], [4.096, 3.183, 20.23], [1.418, 9.729, 25.955], [10.481, 2.733, 24.426], [9.07, 0.989, 23.939], [1.439, 4.64, 21.837], [0.853, 9.446, 20.423], [1.006, 5.486, 17.983], [10.381, 5.061, 14.716], [6.574, 0.349, 19.559], [2.567, 7.98, 25.532], [4.897, 3.768, 15.395], [8.826, 7.815, 21.861], [5.229, 6.233, 24.422], [6.343, 4.483, 24.133], [7.814, 7.982, 25.524], [4.389, 3.216, 18.154], [9.537, 4.688, 18.604], [3.82, 0.983, 23.945], [2.767, 4.912, 19.916], [6.667, 6.234, 25.948], [3.86, 9.735, 25.902], [6.198, 6.189, 20.651], [3.818, 7.987, 23.945], [3.7, 7.704, 21.828], [7.816, 0.983, 25.522], [1.095, 0.982, 24.141], [10.482, 9.73, 24.426], [7.714, 6.068, 22.095], [8.82, 4.384, 21.726], [5.581, 4.365, 20.336], [5.229, 2.733, 24.423], [5.506, 7.198, 15.549], [10.385, 2.984, 22.363], [5.089, 2.363, 22.194], [1.093, 4.484, 24.145], [1.42, 6.23, 25.963], [3.863, 6.233, 25.899], [1.906, 7.724, 19.32], [6.668, 9.734, 25.95], [4.146, 1.139, 20.254], [4.524, 7.28, 20.035], [9.065, 4.489, 23.94], [3.816, 4.487, 23.942], [9.108, 6.232, 25.904], [2.635, 3.018, 21.688], [1.095, 7.977, 24.144], [3.119, 0.903, 21.934], [5.229, 9.734, 24.427], [8.002, 9.528, 19.374], [10.335, 9.559, 22.306], [6.345, 7.984, 24.133], [0.64, 1.496, 18.458], [1.377, 10.342, 18.66], [9.804, 2.625, 18.904], [1.966, 2.489, 18.83], [3.568, 6.276, 17.493], [9.058, 4.059, 15.024], [6.11, 9.855, 15.222], [2.436, 6.188, 18.71], [0.482, 1.537, 16.799], [9.687, 0.311, 19.777], [7.99, 10.091, 21.62], [9.193, 9.414, 17.547], [4.826, 2.533, 16.578], [8.054, 4.977, 19.822], [9.322, 2.545, 14.34], [5.634, 8.703, 16.346], [5.545, 5.475, 14.068], [8.444, 7.934, 15.265], [4.099, 9.138, 16.94], [6.712, 8.655, 17.766], [4.406, 9.653, 19.146], [7.667, 4.754, 14.316], [8.873, 3.926, 16.8], [9.437, 7.941, 16.624], [0.034, 4.602, 20.394], [9.081, 6.544, 17.629], [6.324, 1.768, 16.706], [0.538, 7.884, 16.133], [3.665, 1.396, 16.126], [7.293, 7.94, 20.394]]}, "structure_after_r2SCAN": {"cell_angstrom": [10.5, 10.5, 31.0], "elements": "O O O O O Si Si O O O O O O O Si O O Si O O O Si Si Si Si O O Si O O O Si O Si O O O O O O O Si O O O Si O Si O O Si Si O O Si O Si O O Si Si O O O Si O Si O O Si O Si O O O O Hf Hf O Hf Hf O O O O O O O O Hf O O Hf Hf O Hf O Hf Hf O O O Hf O Hf Hf O Hf O Hf O O O O Hf O Hf Hf O Hf O Hf O Hf O O O O O O O O O O O O O O O Hf Hf Hf O O Tc O O O O Tc O Tc O O O O Tc O O Tc Na O O O Na O O Tc O O O O O O", "tags": "000100001100000111100001011101001111100100100110101111101101001110011110211212212211111222212122211111211222112122121222111211122212112221212112111111111111111111111111111111", "positions_angstrom": [[8.595, 2.858, 5.037], [7.49, 2.323, 7.347], [4.572, 2.184, 7.632], [4.402, 6.337, 11.933], [8.938, 7.068, 8.288], [7.246, 3.088, 5.938], [4.482, 1.883, 6.042], [7.182, 4.684, 6.221], [7.823, 3.018, 11.52], [4.908, 0.03, 9.179], [0.291, 10.341, 7.702], [3.583, 8.041, 5.585], [9.866, 8.601, 5.995], [5.073, 6.066, 6.149], [10.054, 2.414, 5.639], [9.995, 4.629, 11.362], [1.891, 5.605, 11.868], [4.873, 1.648, 9.104], [3.73, 2.148, 10.138], [5.875, 2.416, 5.358], [7.478, 7.368, 6.187], [3.532, 6.531, 6.189], [8.811, 2.454, 8.269], [4.501, 7.96, 11.629], [6.568, 6.095, 6.724], [8.798, 3.757, 9.187], [2.484, 10.015, 10.213], [3.894, 2.177, 11.76], [2.935, 6.519, 7.71], [3.416, 4.976, 9.808], [10.207, 0.818, 5.301], [3.209, 9.513, 6.173], [3.661, 3.737, 12.181], [10.15, 8.822, 11.5], [0.84, 9.668, 12.234], [2.886, 1.024, 12.342], [9.012, 1.152, 9.192], [2.65, 5.409, 5.376], [6.499, 6.269, 8.345], [6.286, 2.156, 9.697], [4.184, 0.282, 5.797], [2.167, 3.931, 5.916], [0.973, 5.706, 9.411], [8.343, 9.506, 7.814], [10.048, 2.59, 7.249], [7.675, 6.804, 9.341], [5.445, 1.873, 12.163], [9.527, 10.202, 8.711], [7.811, 5.678, 10.515], [0.786, 3.398, 5.213], [3.364, 5.143, 11.43], [2.374, 10.046, 11.842], [9.986, 9.404, 10.006], [4.276, 8.148, 10.019], [0.556, 5.804, 10.992], [2.064, 4.099, 7.551], [3.685, 9.473, 9.27], [3.36, 8.847, 12.377], [1.741, 9.798, 5.577], [8.565, 4.234, 10.704], [8.673, 8.107, 7.019], [3.147, 9.31, 7.775], [-0.005, 7.26, 11.339], [5.947, 8.507, 12.144], [7.291, 9.116, 11.436], [3.262, 2.797, 5.512], [2.335, 5.307, 8.622], [7.346, 8.219, 10.064], [7.225, 0.234, 11.254], [6.768, 1.793, 11.211], [8.697, 8.896, 12.223], [0.245, 10.005, 6.111], [3.961, 2.926, 25.583], [8.096, 2.563, 21.238], [10.35, 6.28, 22.029], [1.519, 2.926, 25.644], [6.43, 1.041, 21.12], [2.668, 4.675, 25.218], [9.168, 8.175, 23.629], [9.711, 1.261, 21.447], [10.58, 6.424, 24.119], [9.209, 9.93, 25.58], [9.96, 8.379, 19.849], [2.478, 6.577, 21.668], [2.766, 9.612, 21.094], [5.173, 10.125, 21.957], [1.275, 1.124, 20.882], [9.208, 2.93, 25.582], [6.767, 2.927, 25.637], [2.667, 1.175, 25.217], [6.448, 1.178, 23.818], [5.318, 6.633, 22.04], [7.914, 4.677, 25.211], [4.254, 3.38, 19.93], [1.519, 9.924, 25.642], [10.582, 2.927, 24.113], [9.171, 1.183, 23.626], [1.565, 4.857, 21.535], [0.996, 9.659, 20.125], [1.182, 5.553, 17.55], [10.71, 5.369, 14.376], [6.704, 0.496, 19.222], [2.668, 8.174, 25.219], [5.054, 4.132, 15.151], [8.982, 7.985, 21.546], [5.33, 6.428, 24.109], [6.444, 4.678, 23.82], [7.915, 8.176, 25.211], [4.6, 3.354, 17.852], [9.683, 4.85, 18.297], [3.92, 1.178, 23.632], [2.948, 5.134, 19.552], [6.768, 6.428, 25.635], [3.961, 9.93, 25.589], [6.332, 6.412, 20.342], [3.919, 8.181, 23.632], [3.856, 7.925, 21.505], [7.917, 1.178, 25.209], [1.196, 1.176, 23.828], [10.583, 9.925, 24.113], [7.852, 6.248, 21.777], [8.928, 4.561, 21.402], [5.712, 4.589, 20.04], [5.33, 2.927, 24.11], [5.922, 7.396, 15.179], [10.498, 3.192, 22.038], [5.2, 2.543, 21.856], [1.194, 4.678, 23.832], [1.521, 6.425, 25.65], [3.964, 6.428, 25.586], [2.017, 7.824, 18.972], [6.769, 9.928, 25.637], [4.27, 1.33, 19.938], [4.715, 7.564, 19.733], [9.166, 4.683, 23.627], [3.917, 4.681, 23.629], [9.209, 6.426, 25.591], [2.759, 3.23, 21.345], [1.196, 8.171, 23.83], [3.238, 1.112, 21.62], [5.33, 9.928, 24.114], [8.174, 9.714, 19.066], [10.457, 9.756, 21.994], [6.446, 8.178, 23.82], [0.769, 1.677, 18.138], [1.562, 10.551, 18.365], [9.917, 2.806, 18.567], [2.076, 2.704, 18.484], [3.734, 6.471, 17.155], [9.414, 4.319, 14.627], [6.522, 10.075, 14.878], [2.543, 6.319, 18.305], [0.606, 1.686, 16.48], [9.837, 0.512, 19.465], [8.117, 10.297, 21.293], [9.474, 9.624, 17.274], [5.126, 2.819, 16.245], [8.194, 5.145, 19.493], [9.779, 2.806, 13.996], [5.99, 8.908, 15.964], [5.9, 5.657, 13.76], [8.943, 8.096, 14.97], [4.436, 9.332, 16.504], [7.018, 8.831, 17.411], [4.534, 9.864, 18.75], [8.025, 4.936, 13.837], [9.133, 4.216, 16.382], [9.819, 8.147, 16.401], [0.198, 4.814, 20.048], [9.363, 6.786, 17.409], [6.703, 2.234, 16.331], [0.958, 8.089, 16.05], [4.105, 1.592, 15.705], [7.474, 8.127, 20.086]]}, "run_times": ["melt and quench of 2 cells with the learned potential PET-MAD, 64 runs (174 atoms): 2,402 to 5,936 s each on 4 vCPUs (AMD EPYC, Intel Xeon).", "r²SCAN relaxation, 128 runs (174 atoms): 200 to 1,229 s each on 16 vCPUs (AMD EPYC, Intel Xeon).", "HSE06 single point, 3 runs (174 atoms): 1,116 to 1,695 s each on 16 vCPUs (Intel Xeon)."]}